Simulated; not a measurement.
{"formula": "Hf2ZrSb", "space_group": "Cmcm", "property": "orbital make-up of the electronic states", "method": {"name": "r²SCAN, with Löwdin's projections of the states", "program": "our DFT code", "known_error": "In our tests on 61 crystals, our DFT code and VASP agreed within 0.05 eV on a centre and 1 point on a share nine times in ten, but another choice of orbitals often changes a share by 10 to 60% of itself, and typically moves a centre by 0.1 eV, or by 0.3 for an early metal's d and 0.7 for a metal's p."}, "notes": ["Our DFT code projects the states on free atoms' orbitals, made orthogonal by Löwdin's method, and our own script averages over energy, so counts and shares are approximate.", "A shell's centre is the mean energy of the middle 80% of its filled states, over all its element's atoms, and its marks are the means around their 10% and 90% points. Its count includes its share of the bonds, so a formally empty shell has one too.", "Energies are from the Fermi level, and states are counted down to −17 eV. A shell may have gaps between its marks, so its centre is a mean and needn't be a level. Weight in a distant band can pull a mark far out, and the centre too.", "Densities of states are of both spins, and are converged to about 5%, except beside narrow peaks and in dips. Those at the Fermi level are averaged over about 0.1 eV, so beside a steep edge they take in its tail.", "The rest of the states lies in shells that aren't named, such as most elements' outer s, or in no orbital, as between the atoms. Most metals' empty p shells aren't projected on, so their neighbours' counts and shares take in part of that weight.", "These states are calculated without spin–orbit coupling, which would split Hf 5d and Sb 5p."], "values": {"filled_shells": {"Hf 5d": {"electrons_per_atom": 3.1, "centre_eV": -1.83, "lower_mark_eV": -4.2, "upper_mark_eV": -0.5}, "Zr 4d": {"electrons_per_atom": 3.2, "centre_eV": -2.05, "lower_mark_eV": -5.7, "upper_mark_eV": -0.4}, "Sb 5s": {"electrons_per_atom": 1.5, "centre_eV": -10.53, "lower_mark_eV": -11.1, "upper_mark_eV": -8.6}, "Sb 5p": {"electrons_per_atom": 3.7, "centre_eV": -3.87, "lower_mark_eV": -5.4, "upper_mark_eV": -2.1}}, "states_at_the_fermi_level_per_eV_per_atom": 0.78, "mean_states_per_eV_per_atom_in_ranges_from_the_fermi_level": {"−1.5 to 0 eV": 0.82, "−0.3 to 0 eV": 0.59, "0 to 0.3 eV": 0.79, "0 to 1.5 eV": 0.86}, "shares_at_the_fermi_level_percent": {"Hf 5d": 54, "Zr 4d": 36, "Sb 5p": 4, "the rest": 6}, "states_at_the_fermi_level_per_eV_per_atom_of_its_element": {"Hf 5d": 0.84, "Zr 4d": 1.12, "Sb 5s": 0.016, "Sb 5p": 0.11}}, "structure": {"cell": {"a": 4.181, "b": 20.494, "c": 4.207}, "sites": [["Hf", "4c", 0, 0.0557, 0.25], ["Hf", "4c", 0, 0.4441, 0.25], ["Zr", "4c", 0, 0.8058, 0.25], ["Sb", "4c", 0, 0.6641, 0.25]], "relaxed_in": "r²SCAN", "starting_structure": "a calculated one from the Alexandria database"}, "ground_state": {"method": "r²SCAN", "program": "our DFT code", "energy_above_hull_meV_per_atom": 8, "magnetic_order": "none"}, "notes_on_the_results": {"notes": ["Within 1.5 eV of the Fermi level the density of states, per eV and atom and averaged over about 0.1 eV, is highest (1.15) at −1.00 eV. It stays above half of that from −1.53 to −0.43 eV, which reaches beyond those 1.5 eV. Within 1.5 eV of the Fermi level it is lowest (0.46) at −0.30 eV."]}, "run_times": {"this_property": ["Our DFT code, r²SCAN single point with density of states (8 atoms, 9×9×9 k-mesh, 16×16×16 k-mesh for the density of states): 71 s on 16 vCPUs (AMD EPYC)."]}}